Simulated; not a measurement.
{"material": "TaCr₂ on 4H-SiC(0001)", "family": "contacts to silicon carbide", "design": {"semiconductor": "4H-SiC", "face": "(0001)", "contact": "TaCr2"}, "name": "TaCr₂ on 4H-SiC(0001)", "semiconductor": "4H-SiC", "semiconductor_face": "(0001)", "contact": "TaCr2", "contact_structure": "relaxed from COD 1527318", "contact_space_group": "P6_3/mmc", "spin": "none, so any magnetic order is left out", "terminating_element": null, "segregated_element": null, "method": "Periodic cells of alternating semiconductor and contact, each with two interfaces and its own orientation of the contact, which takes the strain. The learned potential PET-MAD chose each cell's endings and arrangement. Our DFT code then relaxed all but the semiconductor's middle in r²SCAN (PAW, 480 eV). A barrier joins r²SCAN's Fermi level to the bulk's HSE06 band edges through the electrostatic potential in that middle, with spin–orbit coupling in the valence edge. It is the named face's, and the interface energy is the mean of that face's and the opposite one's. The interface energy is against the bulk semiconductor and the strained contact, whose strain energy is the learned potential's, at the chemical potentials given, which are in the middle of any range that is left free, and against the pure element for any added atoms. That with no reservoir has each cell at the potentials that favour it least, of those that the two crystals allow. A relaxation has settled once its forces are under 0.12 eV/Å and the next step promises under 0.03 eV, or once they are under 0.35 eV/Å and two steps have gained under 0.03 eV.", "check_against_measurements": {"summary": "This method failed its comparison with measurements on such contacts. Against 8 published barriers of cleanly laid or reacted contacts on bare 6H-SiC, it was 0.39 eV off (root mean square), and 0.18 eV too high on average. Seven more, on oxygen-covered 3C-SiC, were 0.71 eV too low. Over all 15, the difference between two contacts was 0.51 eV off, which is worse than the 0.41 eV of predicting none, and had the right sign in only 12 of 23 pairs that differ by 0.2 eV or more. Most compounds, and interface energies, are unchecked. The calculated gaps are 0.11 to 0.14 eV under the measured ones in Hara's thesis (Kyoto University). So these values are this method's, and aren't known to be a real contact's.", "properties": {}}, "notes": ["with one cell, the barrier is that of the arrangement found, and another search could give a different one", "on this polar face the barrier is rough, as the potential's slope in the semiconductor's middle is followed in a straight line to the face", "every interface is clean and at 0 K; the search lets the outer 3 to 4 Å of each crystal mix, which for a reactive metal can take up most or all of the contact, as that may be only 11 Å thick", "the search is short and can miss the lowest arrangement, and the barriers have no image lowering or band bending", "the k-mesh is shifted to leave out the zone's centre, so states at a band's very edge aren't sampled; a negative barrier means that the Fermi level lies in the band, and its size is rough", "VASP supplied the band edges' small steps from the k-mesh to the true extrema, and the spin–orbit shift", "the search could add or remove outer atoms, so the element that meets the contact needn't be the one that usually ends this face"], "electron_barrier_eV": 1.69, "hole_barrier_eV": 1.44, "hse06_band_gap_eV": 3.14, "interface_energy_J_per_m2": 2.13, "interface_energy_with_no_reservoir_J_per_m2": 2.38, "values_are": "means over the cells", "cells_without_a_result": 0, "barrier_standard_error_eV": 0.27, "barrier_standard_error_is": "from the 0.27 eV by which such a contact's cells usually scatter", "chemical_potentials_against_the_elements_eV": {"Si": -0.36, "C": -0.36, "Ta": -0.16, "Cr": -0.08}, "cells": [{"contact_face": "(0001)", "contact_strains_percent": [-3.5, -3.5], "area_angstrom2": 57.4, "formula": "C59Cr39Si62Ta24", "electron_barrier_eV": 1.69, "hole_barrier_eV": 1.44, "interface_energy_J_per_m2": 2.13, "rough_electron_barrier_at_the_opposite_face_eV": 1.44, "k_mesh": [4, 4, 1], "largest_force_eV_per_angstrom": 0.101, "relaxation_settled": true, "thickest_mixed_layer_angstrom": 0.0, "contact_atoms": 63, "contact_atoms_over_3.6_angstrom_from_the_semiconductors": 41, "structure_from_the_learned_potential": {"lattice_angstrom": [[-1.538, 7.991, 0.0], [-6.152, -5.327, 0.0], [1.732, 2.705, 37.243]], "species": ["Cr", "Cr", "Cr", "Cr", "Cr", "Cr", "Cr", "Cr", "Cr", "Ta", "Ta", "Ta", "Cr", "Cr", "Cr", "Ta", "Ta", "Ta", "C", "Si", "Si", "Si", "Si", "Si", "Si", "C", "C", "C", "C", "C", "C", "C", "Si", "Si", "Si", "Si", "Si", "Si", "Si", "C", "C", "C", "C", "C", "C", "C", "Si", "Si", "Si", "Si", "Si", "Si", "Si", "C", "C", "C", "C", "C", "C", "C", "Si", "Si", "Si", "Si", "Si", "Si", "Si", "C", "C", "C", "C", "C", "C", "C", "Si", "Si", "Si", "Si", "Si", "Si", "Si", "C", "C", "C", "C", "C", "C", "C", "Si", "Si", "Si", "Si", "Si", "Si", "Si", "C", "C", "C", "C", "C", "C", "C", "Si", "Si", "Si", "Si", "Si", "Si", "Si", "C", "C", "C", "C", "C", "C", "C", "Si", "Si", "Si", "Si", "Si", "Si", "Si", "C", "C", "C", "C", "C", "C", "C", "Si", "Si", "Si", "Si", "Si", "Si", "Si", "C", "C", "Ta", "Ta", "Ta", "Cr", "Cr", "Cr", "Ta", "Ta", "Ta", "Cr", "Cr", "Cr", "Cr", "Cr", "Cr", "Cr", "Cr", "Cr", "Ta", "Ta", "Ta", "Cr", "Cr", "Cr", "Ta", "Ta", "Ta", "Cr", "Cr", "Cr", "Cr", "Cr", "Cr", "Cr", "Cr", "Cr", "Ta", "Ta", "Ta", "Cr", "Cr", "Cr", "Ta", "Ta", "Ta"], "cartesian_positions_angstrom": [[-6.546, 2.793, -16.313], [-5.016, 1.007, -16.306], [-1.147, 5.932, -16.299], [-4.205, -2.967, -16.294], [-3.448, 5.494, -16.278], [-3.463, -0.76, -16.253], [-1.885, 3.661, -16.235], [-0.425, 1.922, -16.214], [-2.664, 1.484, -16.211], [-4.167, 3.231, -14.86], [-5.763, -1.257, -14.712], [-1.224, -0.212, -14.691], [-5.282, -3.855, -14.099], [-2.036, 4.958, -14.079], [-3.808, 0.657, -14.008], [-6.302, 1.561, -13.969], [-3.168, -2.133, -13.898], [-1.674, 2.47, -13.032], [-3.472, 4.029, -12.958], [-4.342, 2.476, -12.311], [-6.393, -0.37, -12.271], [-5.147, -2.51, -12.22], [-0.102, 0.367, -12.219], [-2.652, -0.088, -12.18], [-2.944, 5.63, -12.073], [-1.561, 2.653, -10.488], [-4.613, 2.637, -10.434], [-6.17, -0.029, -10.399], [-4.663, -2.648, -10.394], [-6.144, -5.304, -10.355], [-3.034, -0.022, -10.334], [-3.047, 5.36, -10.271], [-4.636, 4.437, -9.826], [-6.151, 1.761, -9.813], [-3.043, 1.782, -9.794], [-4.608, -0.884, -9.773], [-1.538, 4.377, -9.756], [-6.209, -3.52, -9.752], [-1.512, -0.867, -9.661], [-4.628, 4.435, -7.918], [-6.15, 1.766, -7.91], [-3.076, 1.778, -7.89], [-4.613, -0.886, -7.885], [-1.533, 4.425, -7.869], [-6.163, -3.546, -7.868], [-1.527, -0.881, -7.816], [-6.158, 3.545, -7.262], [-3.084, 3.549, -7.255], [-4.61, 0.89, -7.255], [-3.081, -1.784, -7.243], [-1.524, 6.204, -7.234], [-6.148, -1.777, -7.233], [-1.544, 0.901, -7.22], [-1.54, 0.893, -5.336], [-3.08, 3.554, -5.356], [-6.149, -1.776, -5.344], [-1.532, 6.213, -5.345], [-3.078, -1.781, -5.351], [-4.613, 0.888, -5.356], [-6.152, 3.548, -5.362], [-6.149, -3.553, -4.722], [-1.538, 4.437, -4.724], [-4.613, -0.887, -4.724], [-6.149, 1.775, -4.724], [-1.538, -0.89, -4.725], [-3.079, 1.779, -4.723], [-4.617, 4.436, -4.725], [-6.152, -3.552, -2.836], [-1.538, 4.44, -2.836], [-4.614, -0.888, -2.836], [-6.152, 1.776, -2.836], [-1.538, -0.888, -2.836], [-3.076, 1.776, -2.836], [-4.614, 4.44, -2.836], [-4.614, -2.664, -2.205], [-6.152, 0.0, -2.205], [-3.076, 0.0, -2.205], [-4.614, 2.664, -2.205], [0.0, 0.0, -2.205], [-1.538, 2.664, -2.205], [-3.076, 5.327, -2.205], [-4.614, -2.664, -0.312], [-6.152, 0.0, -0.312], [-3.076, 0.0, -0.312], [-4.614, 2.664, -0.312], [0.0, 0.0, -0.312], [-1.538, 2.664, -0.312], [-3.076, 5.327, -0.312], [-6.152, -3.552, 0.312], [-1.538, 4.44, 0.312], [-4.614, -0.888, 0.312], [-6.152, 1.776, 0.312], [-1.538, -0.888, 0.312], [-3.076, 1.776, 0.312], [-4.614, 4.44, 0.312], [-6.152, -3.552, 2.199], [-1.538, 4.44, 2.199], [-4.614, -0.888, 2.199], [-6.152, 1.776, 2.199], [-1.538, -0.888, 2.199], [-3.076, 1.776, 2.199], [-4.614, 4.44, 2.199], [-1.538, 0.888, 2.83], [-3.076, 3.552, 2.83], [-6.152, -1.776, 2.83], [-1.538, 6.215, 2.83], [-3.076, -1.776, 2.83], [-4.614, 0.888, 2.83], [-6.152, 3.552, 2.83], [-1.535, 0.892, 4.742], [-3.095, 3.556, 4.719], [-6.149, -1.787, 4.695], [-1.539, 6.224, 4.721], [-3.06, -1.786, 4.747], [-4.614, 0.887, 4.72], [-6.148, 3.567, 4.748], [-6.151, -3.54, 5.382], [-1.536, 4.427, 5.287], [-4.618, -0.903, 5.312], [-6.153, 1.786, 5.338], [-1.529, -0.88, 5.379], [-3.079, 1.79, 5.347], [-4.615, 4.436, 5.41], [-1.524, 4.398, 7.116], [-4.62, -0.919, 7.166], [-3.084, 1.79, 7.22], [-6.167, 1.781, 7.214], [-6.146, -3.528, 7.277], [-1.54, -0.879, 7.313], [-4.595, 4.432, 7.396], [-6.17, -0.021, 7.747], [-3.149, 0.017, 7.811], [-2.959, 5.311, 7.856], [-6.127, -5.293, 7.956], [-1.543, 2.678, 7.976], [-4.638, 2.585, 7.942], [-4.645, -2.631, 7.99], [-2.437, 4.79, 9.584], [-3.582, 0.212, 9.601], [-4.511, 4.236, 10.082], [-1.485, 0.594, 10.285], [-6.103, -0.276, 10.334], [-6.611, 2.434, 10.387], [-1.922, 3.226, 10.533], [-3.53, -1.259, 10.702], [-4.069, 1.588, 11.14], [-5.545, -2.961, 11.187], [-2.488, 5.993, 11.319], [-5.558, 3.306, 12.674], [-6.325, 1.077, 12.719], [-0.198, 0.211, 12.724], [-3.279, 3.733, 12.714], [-1.732, 1.933, 12.726], [-0.938, 4.171, 12.744], [-4.82, -0.702, 12.749], [-2.494, -0.228, 12.764], [-3.251, -2.546, 12.761], [-2.484, 5.954, 14.314], [-4.041, 1.524, 14.26], [-5.566, -2.942, 14.277], [-3.522, -1.146, 14.79], [-6.598, 2.391, 14.77], [-1.969, 3.291, 14.78], [-4.546, 4.172, 15.304], [-6.073, -0.267, 15.324], [-1.473, 0.632, 15.318], [-2.206, -1.606, 16.849], [-5.29, 1.946, 16.854], [-0.674, 2.841, 16.863], [-1.483, 6.824, 16.861], [-3.034, 2.381, 16.846], [-4.564, -2.057, 16.861], [-2.238, 4.642, 16.858], [-3.78, 0.206, 16.862], [-5.32, -4.229, 16.85], [-4.55, 4.171, 18.378], [-6.074, -0.264, 18.419], [-1.468, 0.63, 18.386], [-3.509, -1.157, 18.933], [-6.595, 2.41, 18.928], [-1.986, 3.281, 18.932], [-2.477, 5.947, 19.4], [-4.031, 1.502, 19.446], [-5.583, -2.911, 19.455]]}, "structure_relaxed_in_r2scan": {"lattice_angstrom": [[-1.538, 7.991, 0.0], [-6.152, -5.327, 0.0], [1.734, 2.74, 37.249]], "species": ["Cr", "Cr", "Cr", "Cr", "Cr", "Cr", "Cr", "Cr", "Cr", "Ta", "Ta", "Ta", "Cr", "Cr", "Cr", "Ta", "Ta", "Ta", "C", "Si", "Si", "Si", "Si", "Si", "Si", "C", "C", "C", "C", "C", "C", "C", "Si", "Si", "Si", "Si", "Si", "Si", "Si", "C", "C", "C", "C", "C", "C", "C", "Si", "Si", "Si", "Si", "Si", "Si", "Si", "C", "C", "C", "C", "C", "C", "C", "Si", "Si", "Si", "Si", "Si", "Si", "Si", "C", "C", "C", "C", "C", "C", "C", "Si", "Si", "Si", "Si", "Si", "Si", "Si", "C", "C", "C", "C", "C", "C", "C", "Si", "Si", "Si", "Si", "Si", "Si", "Si", "C", "C", "C", "C", "C", "C", "C", "Si", "Si", "Si", "Si", "Si", "Si", "Si", "C", "C", "C", "C", "C", "C", "C", "Si", "Si", "Si", "Si", "Si", "Si", "Si", "C", "C", "C", "C", "C", "C", "C", "Si", "Si", "Si", "Si", "Si", "Si", "Si", "C", "C", "Ta", "Ta", "Ta", "Cr", "Cr", "Cr", "Ta", "Ta", "Ta", "Cr", "Cr", "Cr", "Cr", "Cr", "Cr", "Cr", "Cr", "Cr", "Ta", "Ta", "Ta", "Cr", "Cr", "Cr", "Ta", "Ta", "Ta", "Cr", "Cr", "Cr", "Cr", "Cr", "Cr", "Cr", "Cr", "Cr", "Ta", "Ta", "Ta", "Cr", "Cr", "Cr", "Ta", "Ta", "Ta"], "cartesian_positions_angstrom": [[-6.543, 2.806, -16.303], [-5.001, 1.01, -16.3], [-1.15, 5.94, -16.289], [-4.206, -2.959, -16.301], [-3.444, 5.513, -16.278], [-3.461, -0.745, -16.253], [-1.893, 3.684, -16.261], [-0.424, 1.922, -16.229], [-2.667, 1.481, -16.228], [-4.169, 3.24, -14.868], [-5.768, -1.249, -14.742], [-1.214, -0.192, -14.657], [-5.281, -3.84, -14.144], [-2.031, 4.953, -14.075], [-3.827, 0.66, -13.988], [-6.294, 1.559, -13.998], [-3.151, -2.132, -13.921], [-1.653, 2.53, -12.946], [-3.498, 4.024, -12.981], [-4.34, 2.472, -12.319], [-6.401, -0.354, -12.268], [-5.138, -2.535, -12.221], [-0.088, 0.325, -12.227], [-2.649, -0.143, -12.19], [-3.001, 5.589, -12.072], [-1.559, 2.661, -10.473], [-4.607, 2.642, -10.448], [-6.171, -0.03, -10.406], [-4.656, -2.652, -10.396], [-6.146, -5.296, -10.354], [-3.032, -0.021, -10.345], [-3.046, 5.358, -10.269], [-4.632, 4.434, -9.818], [-6.15, 1.768, -9.819], [-3.047, 1.782, -9.797], [-4.609, -0.885, -9.774], [-1.535, 4.387, -9.748], [-6.201, -3.519, -9.747], [-1.512, -0.864, -9.665], [-4.625, 4.435, -7.91], [-6.148, 1.769, -7.908], [-3.076, 1.777, -7.889], [-4.612, -0.885, -7.883], [-1.534, 4.428, -7.862], [-6.162, -3.544, -7.862], [-1.526, -0.879, -7.817], [-6.157, 3.546, -7.26], [-3.083, 3.549, -7.253], [-4.612, 0.891, -7.256], [-3.079, -1.781, -7.245], [-1.524, 6.208, -7.236], [-6.149, -1.774, -7.232], [-1.543, 0.902, -7.222], [-1.541, 0.894, -5.337], [-3.08, 3.553, -5.355], [-6.149, -1.775, -5.343], [-1.531, 6.214, -5.346], [-3.079, -1.78, -5.351], [-4.613, 0.888, -5.356], [-6.153, 3.547, -5.359], [-6.15, -3.551, -4.722], [-1.538, 4.439, -4.724], [-4.613, -0.887, -4.723], [-6.148, 1.775, -4.724], [-1.537, -0.889, -4.725], [-3.08, 1.779, -4.722], [-4.617, 4.437, -4.725], [-6.152, -3.552, -2.836], [-1.538, 4.44, -2.836], [-4.614, -0.888, -2.836], [-6.152, 1.776, -2.836], [-1.538, -0.888, -2.836], [-3.076, 1.776, -2.836], [-4.614, 4.44, -2.836], [-4.614, -2.664, -2.205], [-6.152, 0.0, -2.205], [-3.076, 0.0, -2.205], [-4.614, 2.664, -2.205], [0.0, 0.0, -2.205], [-1.538, 2.664, -2.205], [-3.076, 5.327, -2.205], [-4.614, -2.664, -0.312], [-6.152, 0.0, -0.312], [-3.076, 0.0, -0.312], [-4.614, 2.664, -0.312], [0.0, 0.0, -0.312], [-1.538, 2.664, -0.312], [-3.076, 5.327, -0.312], [-6.152, -3.552, 0.312], [-1.538, 4.44, 0.312], [-4.614, -0.888, 0.312], [-6.152, 1.776, 0.312], [-1.538, -0.888, 0.312], [-3.076, 1.776, 0.312], [-4.614, 4.44, 0.312], [-6.152, -3.552, 2.199], [-1.538, 4.44, 2.199], [-4.614, -0.888, 2.199], [-6.152, 1.776, 2.199], [-1.538, -0.888, 2.199], [-3.076, 1.776, 2.199], [-4.614, 4.44, 2.199], [-1.538, 0.888, 2.83], [-3.076, 3.552, 2.83], [-6.152, -1.776, 2.83], [-1.538, 6.215, 2.83], [-3.076, -1.776, 2.83], [-4.614, 0.888, 2.83], [-6.152, 3.552, 2.83], [-1.538, 0.882, 4.741], [-3.091, 3.545, 4.718], [-6.146, -1.796, 4.691], [-1.54, 6.215, 4.722], [-3.059, -1.793, 4.741], [-4.616, 0.878, 4.719], [-6.146, 3.554, 4.743], [-6.15, -3.551, 5.375], [-1.53, 4.415, 5.288], [-4.614, -0.915, 5.313], [-6.154, 1.774, 5.344], [-1.529, -0.888, 5.383], [-3.082, 1.778, 5.352], [-4.612, 4.428, 5.397], [-1.513, 4.378, 7.113], [-4.612, -0.938, 7.166], [-3.09, 1.772, 7.227], [-6.165, 1.759, 7.222], [-6.141, -3.55, 7.267], [-1.534, -0.895, 7.33], [-4.595, 4.42, 7.393], [-6.159, -0.045, 7.766], [-3.155, -0.004, 7.808], [-2.949, 5.287, 7.838], [-6.11, -5.306, 7.968], [-1.54, 2.653, 7.952], [-4.644, 2.575, 7.946], [-4.643, -2.648, 7.988], [-2.438, 4.782, 9.574], [-3.614, 0.203, 9.607], [-4.511, 4.275, 10.084], [-1.5, 0.646, 10.257], [-6.111, -0.258, 10.323], [-6.616, 2.506, 10.389], [-1.919, 3.219, 10.51], [-3.533, -1.231, 10.748], [-4.069, 1.607, 11.138], [-5.554, -2.941, 11.181], [-2.488, 6.001, 11.286], [-5.576, 3.322, 12.659], [-6.333, 1.108, 12.701], [-0.212, 0.227, 12.687], [-3.283, 3.769, 12.711], [-1.742, 1.986, 12.692], [-0.945, 4.2, 12.734], [-4.826, -0.672, 12.753], [-2.478, -0.195, 12.746], [-3.267, -2.514, 12.722], [-2.5, 5.988, 14.315], [-4.04, 1.555, 14.272], [-5.572, -2.915, 14.286], [-3.531, -1.113, 14.782], [-6.6, 2.419, 14.754], [-1.977, 3.328, 14.776], [-4.558, 4.209, 15.272], [-6.087, -0.233, 15.298], [-1.475, 0.669, 15.284], [-2.216, -1.566, 16.842], [-5.309, 1.994, 16.848], [-0.686, 2.875, 16.848], [-1.485, 6.866, 16.842], [-3.033, 2.42, 16.846], [-4.559, -2.008, 16.844], [-2.242, 4.679, 16.85], [-3.783, 0.243, 16.846], [-5.322, -4.196, 16.849], [-4.552, 4.216, 18.396], [-6.081, -0.224, 18.423], [-1.472, 0.674, 18.397], [-3.501, -1.117, 18.913], [-6.597, 2.459, 18.916], [-1.994, 3.316, 18.915], [-2.474, 5.992, 19.385], [-4.037, 1.533, 19.421], [-5.579, -2.858, 19.439]]}}], "notes_on_the_results": {"notes": ["the search could add or remove atoms at the chemical potentials given, as if from a reservoir, and the interface energy includes what that gained; had the two crystals been their only source, with pure elements left over, the same cells would give 2.38 J/m², or less if those elements reacted in turn"]}, "run_times": ["structure search with the learned potential PET-MAD, 2 runs (184 to 251 atoms): 1,673 to 2,310 s each on 16 vCPUs (AMD EPYC).", "r²SCAN relaxation in our DFT code (184 atoms): 155 s on 16 vCPUs (AMD EPYC).", "r²SCAN single point in our DFT code (184 atoms): 965 s on 16 vCPUs (AMD EPYC)."]}